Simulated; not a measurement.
{"material": "amorphous SiO₂/largely crystalline HfO₂ with an oxide layer of 75% Ba and 25% V", "family": "dipole layers between amorphous silica and largely crystalline hafnia", "design": {"dopant": "V", "codopant": "Ba", "share": 75}, "added_cations_1e14_per_cm2": {"Ba": 5.44, "V": 1.81}, "method": "Learned potentials made this structure. NEP89 quenched the two films, and PET-MAD relaxed them, and then, with every mass set to 25 u, melted the middle of the stack at 5000 K, held it at 3200 K for 4.5 ps, cooled it to 1400 K in 9 ps and then to 100 K, and relaxed it. r²SCAN at 500 eV (PAW, Γ point, dipole correction) then relaxed it for up to 12 steps, towards 0.12 eV/Å. Atoms tagged 0 stayed where the potentials put them, and those tagged 2 moved as one body. The undoped stacks' and crystalline oxides' values were calculated beforehand in the DFT code, with the same PAW files. A threshold shift is the vacuum step of a blank, which is the same stack with a layer of HfO₂, less this stack's.", "check_against_measurements": "This method missed its check: for six elements, differences between mean shifts were 0.32 V off, where 0.25 was allowed and predicting no change gives 0.44. That supports a large change's direction, and not its size. The other quantities are unchecked. No measured shift was compared for Ba. No measured shift was compared for V.", "limits": "There is no silicon channel, gate metal or fixed charge, and the layer was put at the interface by hand. The potentials have no explicit long-range electrostatics. PET-MAD's energies favour large dipoles more than r²SCAN's do, so it probably exaggerates differences between layers. The slab's free faces can set its gap. The melt's height is fixed by an assumed volume for each oxide, which the added thickness mostly repeats.", "note": "This is one small glass. Its step scatters from glass to glass by 0.6 to 1.2 V, depending on the layer, so only the mean of many is a prediction. A state's shares are as the DFT code divides it among the atoms, and another division would give other shares.", "zero_of_the_shifts": "The blank only adds HfO₂ to HfO₂, which should shift nothing, yet its vacuum step lies 0.26 ± 0.05 V from that of the stack with no layer, for an unknown cause. So the zero of these shifts is unsure by about that much, and those from the blank were mostly more negative than the measured ones.", "threshold_shift_of_all_cells_V": {"mean": -1.229, "standard_error": 0.091, "cells": 128, "mean_from_the_stack_with_no_layer": -0.965}, "r2SCAN": {"vacuum_step_hafnia_less_silica_eV": -0.104, "slab_gap_eV": 2.29, "highest_filled_state_shares": {"O": 0.94, "Si": 0.0, "Hf": 0.04, "Ba": 0.02, "V": 0.0}, "lowest_empty_state_shares": {"O": 0.29, "Si": 0.01, "Hf": 0.02, "Ba": 0.01, "V": 0.68}, "threshold_shift_V": -1.586, "largest_force_left_eV_per_angstrom": 0.106, "dopants": {"Ba": {"effective_coordination_number": 6.27, "oxygen_bond_angstrom": 2.737, "share_of_its_oxygens_on_Si": 0.5, "share_of_its_oxygens_on_Hf": 0.39}, "V": {"effective_coordination_number": 3.81, "oxygen_bond_angstrom": 1.704, "share_of_its_oxygens_on_Si": 0.25, "share_of_its_oxygens_on_Hf": 0.25}}, "Si_O_Si_bridges": 45, "oxygens_on_one_Si": 7, "O_O_bonds": 0}, "structure_from_the_learned_potentials": {"cell_angstrom": [10.5, 10.5, 30.0], "elements": "O O O O O O O O O Si O O Si Si O Si Si Si O O O O O O O Si O O O O O Si O O O O O O O O O O Si Si Si O Si O O O Si O O O Si Si O O Si Si Si O Si O Si Si O O Si O Si Si O Hf O O O O O O O Hf Hf O O O Hf Hf O Hf O O O Hf Hf O Hf O O O Hf O O O O O O Hf O O O O Hf O O Hf O Hf Hf O O O O Hf O Hf O O O O O Hf O Hf Hf O Hf Hf O Hf O Hf O O O O O O Ba O Ba Ba V V O O O Ba O Ba Ba O O", "tags": "1001000100101011101011011101100011011110001100100000001011101111101100002221211212211121211222111111121212112122211111221221121112222212212221221111111111111111111", "positions_angstrom": [[2.076, 2.005, 10.702], [7.977, 2.748, 7.055], [0.426, 9.484, 7.637], [2.054, 2.857, 15.907], [2.584, 2.646, 5.927], [4.185, 0.449, 6.389], [9.515, 9.741, 5.451], [1.507, 5.331, 10.007], [2.039, 4.202, 7.954], [7.746, 1.691, 8.25], [1.187, 8.736, 12.574], [6.371, 1.012, 7.794], [2.579, 0.775, 9.662], [0.568, 9.525, 6.011], [5.01, 3.864, 10.931], [5.318, 5.091, 9.9], [1.935, 5.798, 11.508], [9.56, 9.828, 8.425], [6.639, 0.148, 10.353], [1.297, 8.131, 5.513], [8.764, 6.173, 10.218], [4.171, 0.668, 9.844], [8.597, 4.931, 5.813], [5.584, 3.933, 13.753], [7.713, 2.34, 9.75], [2.529, 2.744, 12.145], [0.085, 3.268, 6.425], [5.945, 7.688, 13.041], [7.442, 8.17, 10.802], [8.351, 9.051, 7.67], [9.152, 0.88, 8.255], [5.559, 10.349, 7.047], [4.062, 4.498, 18.531], [0.334, 7.62, 10.4], [2.138, 6.81, 7.689], [1.974, 9.838, 10.197], [9.368, 9.354, 9.933], [1.373, 2.433, 13.225], [0.757, 6.035, 12.602], [9.245, 4.48, 8.397], [2.243, 1.184, 8.08], [7.773, 6.522, 7.765], [9.094, 7.848, 10.699], [0.179, 7.513, 13.111], [9.147, 3.828, 6.889], [1.614, 5.299, 5.631], [5.325, 3.142, 12.365], [8.038, 7.598, 5.428], [1.598, 0.23, 5.678], [6.657, 4.666, 9.024], [1.607, 3.85, 6.435], [4.051, 5.562, 8.947], [10.165, 6.702, 6.793], [6.602, 9.758, 5.907], [7.465, 1.331, 11.074], [1.216, 6.734, 6.354], [6.298, 10.339, 13.995], [4.001, 5.176, 15.784], [5.273, 9.963, 9.811], [2.69, 1.112, 6.51], [6.043, 7.751, 11.434], [2.708, 7.216, 11.209], [1.576, 8.461, 10.998], [4.923, 8.8, 10.856], [1.238, 1.854, 14.831], [8.066, 5.465, 8.945], [3.972, 2.231, 12.649], [8.876, 1.146, 11.765], [8.619, 6.443, 6.392], [5.19, 9.317, 8.278], [2.451, 5.576, 8.702], [8.099, 9.102, 6.058], [5.528, 3.962, 22.755], [4.059, 7.462, 24.142], [2.763, 2.215, 24.517], [4.195, 2.312, 20.217], [5.205, 9.212, 24.568], [6.917, 5.768, 20.869], [5.672, 6.287, 10.879], [8.058, 3.964, 22.565], [6.96, 7.457, 18.885], [6.645, 5.712, 23.046], [1.394, 2.215, 23.042], [1.812, 2.227, 20.977], [9.268, 2.164, 20.183], [6.869, 9.202, 20.891], [1.396, 9.214, 23.04], [0.395, 5.672, 19.189], [10.456, 2.212, 24.569], [2.929, 0.542, 20.361], [5.461, 2.943, 16.603], [2.764, 9.217, 24.515], [2.762, 5.718, 24.516], [4.059, 0.462, 24.145], [5.766, 2.131, 19.024], [4.55, 0.385, 18.583], [2.94, 3.948, 20.419], [4.194, 9.314, 20.641], [6.694, 3.987, 18.993], [2.588, 4.377, 12.013], [5.628, 9.223, 19.251], [2.809, 7.464, 22.558], [1.154, 5.746, 17.071], [5.203, 5.711, 24.568], [1.624, 3.895, 18.849], [8.013, 5.715, 24.521], [6.773, 2.138, 20.862], [8.205, 0.545, 20.518], [0.278, 3.965, 22.756], [4.472, 7.536, 18.863], [0.28, 7.464, 22.755], [10.457, 9.214, 24.568], [9.309, 7.464, 24.148], [10.186, 1.85, 15.189], [9.37, 9.402, 20.324], [5.566, 5.79, 19.288], [9.706, 7.326, 18.903], [2.577, 4.433, 17.073], [4.057, 3.961, 24.146], [8.059, 0.464, 22.563], [1.76, 7.504, 18.931], [8.015, 2.216, 24.522], [8.06, 7.463, 22.563], [8.326, 4.013, 20.301], [1.666, 5.685, 20.849], [6.646, 2.214, 23.048], [1.69, 9.183, 20.944], [9.448, 5.687, 20.772], [4.71, 8.788, 15.495], [2.808, 0.464, 22.559], [5.53, 0.464, 22.755], [9.311, 0.462, 24.146], [0.28, 0.464, 22.751], [1.394, 5.715, 23.042], [3.069, 7.532, 20.462], [5.205, 2.213, 24.572], [6.646, 9.213, 23.045], [0.463, 9.088, 19.076], [5.532, 7.463, 22.754], [9.308, 3.963, 24.149], [8.014, 9.216, 24.52], [8.318, 7.439, 20.416], [2.806, 3.964, 22.561], [10.456, 5.714, 24.57], [4.212, 5.73, 20.749], [1.65, 0.29, 18.908], [9.418, 4.405, 18.607], [0.036, 7.625, 14.672], [8.888, 6.726, 16.527], [6.566, 2.17, 12.131], [9.133, 10.274, 14.13], [4.363, 0.86, 15.49], [5.481, 4.323, 15.554], [6.079, 8.749, 14.484], [1.964, 0.427, 14.906], [7.496, 8.439, 15.323], [10.488, 9.448, 17.243], [10.031, 3.302, 10.885], [6.679, 5.3, 16.051], [2.067, 8.337, 16.1], [10.447, 1.972, 17.839], [9.267, 7.829, 12.371], [7.058, 0.48, 18.838]]}, "structure_after_r2SCAN": {"cell_angstrom": [10.5, 10.5, 30.0], "elements": "O O O O O O O O O Si O O Si Si O Si Si Si O O O O O O O Si O O O O O Si O O O O O O O O O O Si Si Si O Si O O O Si O O O Si Si O O Si Si Si O Si O Si Si O O Si O Si Si O Hf O O O O O O O Hf Hf O O O Hf Hf O Hf O O O Hf Hf O Hf O O O Hf O O O O O O Hf O O O O Hf O O Hf O Hf Hf O O O O Hf O Hf O O O O O Hf O Hf Hf O Hf Hf O Hf O Hf O O O O O O Ba O Ba Ba V V O O O Ba O Ba Ba O O", "tags": "1001000100101011101011011101100011011110001100100000001011101111101100002221211212211121211222111111121212112122211111221221121112222212212221221111111111111111111", "positions_angstrom": [[2.143, 2.153, 10.587], [7.977, 2.748, 7.055], [0.426, 9.484, 7.637], [1.864, 3.052, 15.599], [2.584, 2.646, 5.927], [4.185, 0.449, 6.389], [9.515, 9.741, 5.451], [1.483, 5.395, 9.992], [2.039, 4.202, 7.954], [7.746, 1.691, 8.25], [1.096, 8.819, 12.507], [6.371, 1.012, 7.794], [2.586, 0.843, 9.653], [0.568, 9.525, 6.011], [4.983, 3.771, 10.784], [5.307, 5.076, 9.878], [1.934, 5.92, 11.466], [9.56, 9.828, 8.425], [6.627, 0.1, 10.361], [1.297, 8.131, 5.513], [8.776, 6.152, 10.218], [4.168, 0.658, 9.851], [8.597, 4.931, 5.813], [5.653, 4.111, 13.513], [7.682, 2.315, 9.751], [2.553, 2.943, 11.989], [0.085, 3.268, 6.425], [5.962, 7.751, 13.001], [7.371, 8.091, 10.652], [8.351, 9.051, 7.67], [9.152, 0.88, 8.255], [5.559, 10.349, 7.047], [3.825, 4.897, 18.021], [0.296, 7.668, 10.337], [2.138, 6.81, 7.689], [1.904, 9.945, 10.186], [9.312, 9.379, 9.932], [1.276, 2.733, 12.951], [0.76, 6.127, 12.582], [9.245, 4.48, 8.397], [2.243, 1.184, 8.08], [7.773, 6.522, 7.765], [9.04, 7.849, 10.638], [0.096, 7.6, 13.03], [9.147, 3.828, 6.889], [1.614, 5.299, 5.631], [5.312, 3.156, 12.253], [8.038, 7.598, 5.428], [1.598, 0.23, 5.678], [6.657, 4.666, 9.024], [1.607, 3.85, 6.435], [4.051, 5.562, 8.947], [10.165, 6.702, 6.793], [6.602, 9.758, 5.907], [7.447, 1.291, 11.065], [1.216, 6.734, 6.354], [6.158, 10.476, 13.864], [3.701, 5.292, 15.207], [5.256, 9.944, 9.812], [2.69, 1.112, 6.51], [6.009, 7.718, 11.393], [2.665, 7.346, 11.151], [1.509, 8.551, 10.942], [4.884, 8.762, 10.822], [1.014, 2.124, 14.511], [8.066, 5.465, 8.945], [3.918, 2.348, 12.629], [8.847, 1.135, 11.776], [8.619, 6.443, 6.392], [5.19, 9.317, 8.278], [2.451, 5.576, 8.702], [8.099, 9.102, 6.058], [5.313, 4.35, 22.243], [3.844, 7.851, 23.63], [2.548, 2.604, 24.006], [3.968, 2.681, 19.661], [4.99, 9.6, 24.056], [6.708, 6.146, 20.356], [5.611, 6.216, 10.946], [7.843, 4.352, 22.053], [6.722, 7.818, 18.396], [6.43, 6.1, 22.534], [1.179, 2.604, 22.531], [1.604, 2.601, 20.463], [9.047, 2.552, 19.728], [6.646, 9.593, 20.364], [1.18, 9.602, 22.528], [0.178, 6.058, 18.745], [10.241, 2.6, 24.057], [2.719, 0.921, 19.864], [5.232, 3.158, 16.284], [2.549, 9.605, 24.003], [2.547, 6.106, 24.004], [3.843, 0.85, 23.633], [5.549, 2.501, 18.48], [4.343, 0.73, 18.026], [2.74, 4.316, 19.941], [3.979, 9.691, 20.12], [6.469, 4.364, 18.501], [2.731, 4.573, 11.942], [5.404, 9.579, 18.727], [2.593, 7.852, 22.046], [0.947, 6.055, 16.604], [4.988, 6.1, 24.056], [1.381, 4.257, 18.413], [7.798, 6.103, 24.01], [6.553, 2.529, 20.352], [7.959, 0.937, 20.018], [0.063, 4.353, 22.244], [4.22, 7.908, 18.342], [0.064, 7.853, 22.243], [10.242, 9.602, 24.056], [9.094, 7.852, 23.636], [9.953, 2.285, 14.774], [9.136, 9.795, 19.821], [5.352, 6.171, 18.778], [9.479, 7.7, 18.384], [2.324, 4.716, 16.647], [3.842, 4.35, 23.634], [7.844, 0.852, 22.051], [1.511, 7.889, 18.425], [7.8, 2.604, 24.011], [7.845, 7.851, 22.052], [8.083, 4.39, 19.825], [1.467, 6.084, 20.351], [6.431, 2.602, 22.536], [1.459, 9.562, 20.424], [9.237, 6.072, 20.279], [4.538, 8.97, 15.337], [2.593, 0.852, 22.047], [5.315, 0.852, 22.244], [9.096, 0.851, 23.634], [0.065, 0.852, 22.24], [1.178, 6.104, 22.53], [2.846, 7.914, 19.957], [4.99, 2.601, 24.06], [6.431, 9.602, 22.533], [0.207, 9.482, 18.589], [5.317, 7.851, 22.243], [9.093, 4.351, 23.637], [7.799, 9.604, 24.009], [8.088, 7.828, 19.908], [2.591, 4.352, 22.049], [10.24, 6.102, 24.058], [4.006, 6.116, 20.244], [1.473, 0.639, 18.395], [9.18, 4.789, 18.114], [-0.118, 7.777, 14.57], [8.641, 6.643, 16.138], [6.523, 2.146, 12.09], [9.121, 10.354, 14.32], [4.072, 1.033, 15.258], [5.238, 4.548, 15.233], [5.956, 8.912, 14.391], [1.625, 0.647, 14.563], [7.312, 8.636, 15.327], [10.181, 9.988, 16.796], [9.827, 3.419, 11.213], [6.256, 5.648, 15.865], [1.962, 8.532, 15.845], [10.23, 2.338, 17.451], [9.176, 7.817, 12.292], [6.852, 0.879, 18.303]]}, "run_times": ["melt and quench of 2 cells with the learned potential PET-MAD, 64 runs (163 atoms): 2,195 to 5,053 s each on 4 vCPUs (AMD EPYC, Intel Xeon).", "r²SCAN relaxation, 128 runs (163 atoms): 127 to 901 s each on 16 vCPUs (AMD EPYC, Intel Xeon).", "HSE06 single point, 4 runs (163 atoms): 440 to 866 s each on 16 vCPUs (AMD EPYC, Intel Xeon)."]}